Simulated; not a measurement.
{"material": "amorphous Zn₀.₇Sc₀.₃O₁.₁₅ on 4H-SiC", "family": "amorphous insulators on GaN and silicon carbide", "design": {"channel": "4H-SiC", "host": "Zn", "guest": "Sc", "share": 0.3, "nitrogen": 0}, "what": "one periodic stack of amorphous Zn₀.₇Sc₀.₃O₁.₁₅ and 4H-SiC(0001), with two interfaces", "formula": "Sc16Zn38C120H24O74Si120", "method": "Quenched from the melt with the learned potential PET-MAD, and partly relaxed in r²SCAN with the channel's inner planes held. The barriers use this stack's line-up, HSE06 edges for the channel, and dielectric-dependent PBE0 edges for the vibrating glass. The channel is two mirrored halves, whose backs are capped with hydrogen and face each other across a gap.", "check_against_measurements": {"summary": "Barriers for holes were compared with 18 photoemission values from three groups, mostly of simple oxides on GaN. A change of insulator within one group's values was 0.63 eV off, against 1.03 eV for predicting no change, but among the metal oxides alone it was hardly better than predicting no change. Barriers for electrons failed the same check (1.6 eV off, no better than no change), and oxynitrides, the interface's own dipole and the other properties are unchecked.", "properties": {"barrier for holes": {"bar": "missed, with an error in a change of 0.63 eV, where 0.5 was allowed and predicting no change gives 1.03", "least_change_taken_as_resolved": "0.65 eV"}}, "failed": {"barrier for electrons": "an error in a change of 1.63 eV, against a bar of 0.50 and 1.60 for predicting no change"}}, "known_limit": "Against 12 measured cases on GaN and SiC, ten of this method's conduction edges were within about 0.8 eV, as often high as low. MgO's was about 3 eV too low, and that of an oxide of Al and Ti 1.5 eV too high. So a change in the barrier for electrons between insulators was no better than predicting none.", "caveats": ["By our own rule, a cell is partly crystallised if its cations' strongest Bragg peak is over half a perfect crystal's. Glassy ones have 0.15 to 0.4 of it, and some lie between.", "The hybrid's gaps of these glasses can miss those of real films by about 2 eV either way. Silica's is 9.9 eV against a measured 8.9 (Afanas'ev and Stesmans, 2000), and MgO's barriers on GaN are 2.3 eV for holes and 0.1 for electrons, against a measured 1.2 and 2.8 (Supardan and colleagues, 2019)."], "quench_ps": 15.0, "partly_crystallised": false, "strongest_bragg_peak_of_the_cations": 0.268, "barriers_ev": {"electrons": -0.823, "holes": 1.683}, "r2scan_gap_at_one_k_point_ev": 1.741, "largest_force_left_ev_angstrom": 0.106, "structure_from_learned_potential": {"lattice_angstrom": [[9.228, 5.328, 0.0], [-9.228, 5.328, 0.0], [0.0, 0.0, 45.809]], "sites_fractional": [["Si", 0.0032, 0.5027, 0.598], ["Si", 0.1685, 0.838, 0.5974], ["Si", 0.0027, 0.0035, 0.5981], ["Si", 0.1693, 0.337, 0.5984], ["Si", 0.3379, 0.6706, 0.598], ["Si", 0.3357, 0.1701, 0.5974], ["Si", 0.5031, 0.5042, 0.5989], ["Si", 0.6685, 0.8368, 0.5982], ["Si", 0.5024, 0.0034, 0.5975], ["Si", 0.6704, 0.3368, 0.5993], ["Si", 0.838, 0.6703, 0.5983], ["Si", 0.8365, 0.171, 0.599], ["C", 0.1698, 0.6699, 0.5846], ["C", 0.3356, 0.0032, 0.584], ["C", 0.1686, 0.1704, 0.5843], ["C", 0.3361, 0.5029, 0.5849], ["C", 0.5025, 0.8362, 0.5841], ["C", 0.5039, 0.3376, 0.5851], ["C", 0.6697, 0.6698, 0.585], ["C", 0.8352, 0.0035, 0.585], ["C", 0.67, 0.1706, 0.5849], ["C", 0.8363, 0.5026, 0.5849], ["C", 0.0018, 0.8368, 0.5842], ["C", 0.0027, 0.3362, 0.5846], ["Si", 0.1671, 0.6671, 0.5433], ["Si", 0.3336, 0.0004, 0.543], ["Si", 0.1668, 0.1673, 0.5432], ["Si", 0.3337, 0.5003, 0.5435], ["Si", 0.5003, 0.8337, 0.5431], ["Si", 0.5009, 0.3343, 0.5436], ["Si", 0.6671, 0.667, 0.5436], ["Si", 0.8335, 0.0006, 0.5435], ["Si", 0.6674, 0.1676, 0.5435], ["Si", 0.8335, 0.5002, 0.5435], ["Si", 0.0001, 0.8339, 0.5432], ["Si", 0.0002, 0.3336, 0.5434], ["C", 0.1667, 0.5, 0.5296], ["C", 0.3333, 0.8333, 0.5296], ["C", 0.1667, 1.0, 0.5296], ["C", 0.3333, 0.3333, 0.5296], ["C", 0.5, 0.6667, 0.5296], ["C", 0.5, 0.1667, 0.5296], ["C", 0.6667, 0.5, 0.5296], ["C", 0.8333, 0.8333, 0.5296], ["C", 0.6667, 1.0, 0.5296], ["C", 0.8333, 0.3333, 0.5296], ["C", 0.0, 0.6667, 0.5296], ["C", 0.0, 0.1667, 0.5296], ["Si", 0.1667, 0.5, 0.4883], ["Si", 0.3333, 0.8333, 0.4883], ["Si", 0.1667, 1.0, 0.4883], ["Si", 0.3333, 0.3333, 0.4883], ["Si", 0.5, 0.6667, 0.4883], ["Si", 0.5, 0.1667, 0.4883], ["Si", 0.6667, 0.5, 0.4883], ["Si", 0.8333, 0.8333, 0.4883], ["Si", 0.6667, 1.0, 0.4883], ["Si", 0.8333, 0.3333, 0.4883], ["Si", 0.0, 0.6667, 0.4883], ["Si", 0.0, 0.1667, 0.4883], ["C", 0.1667, 0.6667, 0.4745], ["C", 0.3333, 0.0, 0.4745], ["C", 0.1667, 0.1667, 0.4745], ["C", 0.3333, 0.5, 0.4745], ["C", 0.5, 0.8333, 0.4745], ["C", 0.5, 0.3333, 0.4745], ["C", 0.6667, 0.6667, 0.4745], ["C", 0.8333, 0.0, 0.4745], ["C", 0.6667, 0.1667, 0.4745], ["C", 0.8333, 0.5, 0.4745], ["C", 0.0, 0.8333, 0.4745], ["C", 0.0, 0.3333, 0.4745], ["Si", 0.1667, 0.6667, 0.4333], ["Si", 0.3333, 0.0, 0.4333], ["Si", 0.1667, 0.1667, 0.4333], ["Si", 0.3333, 0.5, 0.4333], ["Si", 0.5, 0.8333, 0.4333], ["Si", 0.5, 0.3333, 0.4333], ["Si", 0.6667, 0.6667, 0.4333], ["Si", 0.8333, 0.0, 0.4333], ["Si", 0.6667, 0.1667, 0.4333], ["Si", 0.8333, 0.5, 0.4333], ["Si", 0.0, 0.8333, 0.4333], ["Si", 0.0, 0.3333, 0.4333], ["C", 1.0, 0.5, 0.4197], ["C", 0.1667, 0.8333, 0.4197], ["C", 0.0, 0.0, 0.4197], ["C", 0.1667, 0.3333, 0.4197], ["C", 0.3333, 0.6667, 0.4197], ["C", 0.3333, 0.1667, 0.4197], ["C", 0.5, 0.5, 0.4197], ["C", 0.6667, 0.8333, 0.4197], ["C", 0.5, 1.0, 0.4197], ["C", 0.6667, 0.3333, 0.4197], ["C", 0.8333, 0.6667, 0.4197], ["C", 0.8333, 0.1667, 0.4197], ["Si", 1.0, 0.5, 0.3784], ["Si", 0.1667, 0.8333, 0.3784], ["Si", 0.0, 0.0, 0.3784], ["Si", 0.1667, 0.3333, 0.3784], ["Si", 0.3333, 0.6667, 0.3784], ["Si", 0.3333, 0.1667, 0.3784], ["Si", 0.5, 0.5, 0.3784], ["Si", 0.6667, 0.8333, 0.3784], ["Si", 0.5, 1.0, 0.3784], ["Si", 0.6667, 0.3333, 0.3784], ["Si", 0.8333, 0.6667, 0.3784], ["Si", 0.8333, 0.1667, 0.3784], ["C", 0.1667, 0.6667, 0.3646], ["C", 0.3333, 0.0, 0.3646], ["C", 0.1667, 0.1667, 0.3646], ["C", 0.3333, 0.5, 0.3646], ["C", 0.5, 0.8333, 0.3646], ["C", 0.5, 0.3333, 0.3646], ["C", 0.6667, 0.6667, 0.3646], ["C", 0.8333, 0.0, 0.3646], ["C", 0.6667, 0.1667, 0.3646], ["C", 0.8333, 0.5, 0.3646], ["C", 0.0, 0.8333, 0.3646], ["C", 0.0, 0.3333, 0.3646], ["H", 0.1667, 0.6667, 0.3412], ["H", 0.3333, 0.0, 0.3412], ["H", 0.1667, 0.1667, 0.3412], ["H", 0.3333, 0.5, 0.3412], ["H", 0.5, 0.8333, 0.3412], ["H", 0.5, 0.3333, 0.3412], ["H", 0.6667, 0.6667, 0.3412], ["H", 0.8333, 0.0, 0.3412], ["H", 0.6667, 0.1667, 0.3412], ["H", 0.8333, 0.5, 0.3412], ["H", 0.0, 0.8333, 0.3412], ["H", 0.0, 0.3333, 0.3412], ["Si", 0.9989, 0.5004, 0.9999], ["Si", 0.1666, 0.8363, 0.9987], ["Si", 0.9994, 0.0043, 0.9995], ["Si", 0.1695, 0.3374, 0.9981], ["Si", 0.3341, 0.6694, 0.9995], ["Si", 0.3327, 0.1697, 0.9997], ["Si", 0.5016, 0.5004, 0.9992], ["Si", 0.6653, 0.8341, 0.0005], ["Si", 0.4986, 0.0016, 0.9992], ["Si", 0.6655, 0.3326, 0.0002], ["Si", 0.8324, 0.6665, 0.0006], ["Si", 0.8324, 0.1701, 0.0], ["C", 0.1667, 0.6695, 0.0127], ["C", 0.3319, 0.0009, 0.0132], ["C", 0.1654, 0.1693, 0.0131], ["C", 0.335, 0.5028, 0.0127], ["C", 0.4989, 0.835, 0.0136], ["C", 0.4994, 0.3344, 0.0139], ["C", 0.6664, 0.6676, 0.0137], ["C", 0.8329, 0.0021, 0.0134], ["C", 0.6649, 0.1663, 0.0138], ["C", 0.8331, 0.5006, 0.0141], ["C", 0.0004, 0.8363, 0.0126], ["C", 0.0015, 0.3352, 0.0132], ["Si", 0.1668, 0.6674, 0.0545], ["Si", 0.3331, 1.0, 0.0546], ["Si", 0.1662, 0.1673, 0.0545], ["Si", 0.3336, 0.5003, 0.0544], ["Si", 0.4996, 0.8336, 0.0548], ["Si", 0.4998, 0.3335, 0.0548], ["Si", 0.6663, 0.6664, 0.0549], ["Si", 0.8335, 0.0004, 0.0548], ["Si", 0.6662, 0.1663, 0.0549], ["Si", 0.8332, 0.4999, 0.055], ["Si", 0.0006, 0.8342, 0.0546], ["Si", 0.0005, 0.3336, 0.0546], ["C", 0.1667, 0.5, 0.0686], ["C", 0.3333, 0.8333, 0.0686], ["C", 0.1667, 1.0, 0.0686], ["C", 0.3333, 0.3333, 0.0686], ["C", 0.5, 0.6667, 0.0686], ["C", 0.5, 0.1667, 0.0686], ["C", 0.6667, 0.5, 0.0686], ["C", 0.8333, 0.8333, 0.0686], ["C", 0.6667, 1.0, 0.0686], ["C", 0.8333, 0.3333, 0.0686], ["C", 0.0, 0.6667, 0.0686], ["C", 0.0, 0.1667, 0.0686], ["Si", 0.1667, 0.5, 0.1099], ["Si", 0.3333, 0.8333, 0.1099], ["Si", 0.1667, 1.0, 0.1099], ["Si", 0.3333, 0.3333, 0.1099], ["Si", 0.5, 0.6667, 0.1099], ["Si", 0.5, 0.1667, 0.1099], ["Si", 0.6667, 0.5, 0.1099], ["Si", 0.8333, 0.8333, 0.1099], ["Si", 0.6667, 1.0, 0.1099], ["Si", 0.8333, 0.3333, 0.1099], ["Si", 0.0, 0.6667, 0.1099], ["Si", 0.0, 0.1667, 0.1099], ["C", 0.1667, 0.6667, 0.1237], ["C", 0.3333, 0.0, 0.1237], ["C", 0.1667, 0.1667, 0.1237], ["C", 0.3333, 0.5, 0.1237], ["C", 0.5, 0.8333, 0.1237], ["C", 0.5, 0.3333, 0.1237], ["C", 0.6667, 0.6667, 0.1237], ["C", 0.8333, 0.0, 0.1237], ["C", 0.6667, 0.1667, 0.1237], ["C", 0.8333, 0.5, 0.1237], ["C", 0.0, 0.8333, 0.1237], ["C", 0.0, 0.3333, 0.1237], ["Si", 0.1667, 0.6667, 0.1649], ["Si", 0.3333, 0.0, 0.1649], ["Si", 0.1667, 0.1667, 0.1649], ["Si", 0.3333, 0.5, 0.1649], ["Si", 0.5, 0.8333, 0.1649], ["Si", 0.5, 0.3333, 0.1649], ["Si", 0.6667, 0.6667, 0.1649], ["Si", 0.8333, 0.0, 0.1649], ["Si", 0.6667, 0.1667, 0.1649], ["Si", 0.8333, 0.5, 0.1649], ["Si", 0.0, 0.8333, 0.1649], ["Si", 0.0, 0.3333, 0.1649], ["C", 1.0, 0.5, 0.1785], ["C", 0.1667, 0.8333, 0.1785], ["C", 0.0, 0.0, 0.1785], ["C", 0.1667, 0.3333, 0.1785], ["C", 0.3333, 0.6667, 0.1785], ["C", 0.3333, 0.1667, 0.1785], ["C", 0.5, 0.5, 0.1785], ["C", 0.6667, 0.8333, 0.1785], ["C", 0.5, 1.0, 0.1785], ["C", 0.6667, 0.3333, 0.1785], ["C", 0.8333, 0.6667, 0.1785], ["C", 0.8333, 0.1667, 0.1785], ["Si", 1.0, 0.5, 0.2199], ["Si", 0.1667, 0.8333, 0.2199], ["Si", 0.0, 0.0, 0.2199], ["Si", 0.1667, 0.3333, 0.2199], ["Si", 0.3333, 0.6667, 0.2199], ["Si", 0.3333, 0.1667, 0.2199], ["Si", 0.5, 0.5, 0.2199], ["Si", 0.6667, 0.8333, 0.2199], ["Si", 0.5, 1.0, 0.2199], ["Si", 0.6667, 0.3333, 0.2199], ["Si", 0.8333, 0.6667, 0.2199], ["Si", 0.8333, 0.1667, 0.2199], ["C", 0.1667, 0.6667, 0.2336], ["C", 0.3333, 0.0, 0.2336], ["C", 0.1667, 0.1667, 0.2336], ["C", 0.3333, 0.5, 0.2336], ["C", 0.5, 0.8333, 0.2336], ["C", 0.5, 0.3333, 0.2336], ["C", 0.6667, 0.6667, 0.2336], ["C", 0.8333, 0.0, 0.2336], ["C", 0.6667, 0.1667, 0.2336], ["C", 0.8333, 0.5, 0.2336], ["C", 0.0, 0.8333, 0.2336], ["C", 0.0, 0.3333, 0.2336], ["H", 0.1667, 0.6667, 0.257], ["H", 0.3333, 0.0, 0.257], ["H", 0.1667, 0.1667, 0.257], ["H", 0.3333, 0.5, 0.257], ["H", 0.5, 0.8333, 0.257], ["H", 0.5, 0.3333, 0.257], ["H", 0.6667, 0.6667, 0.257], ["H", 0.8333, 0.0, 0.257], ["H", 0.6667, 0.1667, 0.257], ["H", 0.8333, 0.5, 0.257], ["H", 0.0, 0.8333, 0.257], ["H", 0.0, 0.3333, 0.257], ["O", 0.8078, 0.4378, 0.9128], ["Zn", 0.131, 0.1991, 0.9325], ["Zn", 0.5121, 0.627, 0.7765], ["Zn", 0.238, 0.3452, 0.7661], ["Zn", 0.013, 0.1658, 0.8238], ["Sc", 0.6457, 0.352, 0.8819], ["Sc", 0.0087, 0.5485, 0.7167], ["O", 0.4773, 0.7981, 0.7928], ["O", 0.5061, 0.5116, 0.6351], ["Zn", 0.0074, 0.0637, 0.7209], ["Zn", 0.9553, 0.7252, 0.7695], ["O", 0.1826, 0.2219, 0.8003], ["O", 0.1805, 0.0618, 0.9112], ["O", 0.2669, 0.3629, 0.9015], ["O", 0.1986, 0.1894, 0.7399], ["Sc", 0.1777, 0.1721, 0.6614], ["Sc", 0.3791, 0.2072, 0.7168], ["Zn", 0.6579, 0.018, 0.7929], ["O", 0.4403, 0.9237, 0.8484], ["O", 0.6083, 0.5062, 0.9], ["Zn", 0.6887, 0.5221, 0.73], ["O", 0.4857, 0.1868, 0.9074], ["O", 0.0918, 0.7884, 0.8652], ["Zn", 0.2552, 0.7574, 0.8777], ["O", 0.0126, 0.1742, 0.6841], ["O", 0.881, 0.5609, 0.745], ["Zn", 0.8808, 0.338, 0.9379], ["O", 0.1763, 0.0106, 0.6852], ["O", 0.8837, 0.7662, 0.9054], ["O", 0.497, 0.6935, 0.6905], ["Zn", 0.3447, 0.2418, 0.8894], ["O", 0.0073, 0.008, 0.6339], ["O", 0.5242, 0.5076, 0.8074], ["Sc", 0.5066, 0.836, 0.9366], ["Sc", 0.1953, 0.0483, 0.7726], ["O", 0.832, 0.1725, 0.9643], ["O", 0.5023, 0.0029, 0.633], ["O", 0.9865, 0.2982, 0.8494], ["O", 0.8316, 0.8463, 0.6818], ["O", 0.7129, 0.9439, 0.9082], ["Zn", 0.0716, 0.7839, 0.8254], ["Zn", 0.9836, 0.832, 0.9431], ["Zn", 0.3551, 0.0251, 0.6584], ["O", 0.3746, 0.8831, 0.9106], ["Sc", 0.6844, 0.4928, 0.9406], ["O", 0.7048, 0.1844, 0.8715], ["O", 0.3337, 0.1706, 0.6329], ["O", 0.8313, 0.6651, 0.9647], ["Zn", 0.6794, 0.2058, 0.6678], ["Zn", 0.0424, 0.9322, 0.8828], ["Sc", 0.8496, 0.1183, 0.8814], ["O", 0.4992, 0.1828, 0.6842], ["O", 0.1698, 0.3387, 0.6346], ["O", 0.1618, 0.8357, 0.9613], ["O", 0.3383, 0.5306, 0.7532], ["Zn", 0.3873, 0.3087, 0.817], ["O", 0.7973, 0.4826, 0.8497], ["O", 0.6384, 0.7532, 0.8522], ["Zn", 0.6818, 0.6765, 0.6589], ["Zn", 0.3655, 0.4948, 0.9368], ["Zn", 0.6651, 0.0459, 0.724], ["O", 0.3427, 0.3335, 0.6841], ["O", 0.0014, 0.5012, 0.9643], ["Zn", 0.4795, 0.1068, 0.8306], ["O", 0.3877, 0.1368, 0.7963], ["O", 0.6632, 0.8373, 0.6341], ["O", 0.6787, 0.5261, 0.686], ["Zn", 0.8188, 0.8902, 0.7683], ["O", 0.4755, 0.6695, 0.9128], ["Sc", 0.5122, 0.8548, 0.6625], ["Zn", 0.6947, 0.7902, 0.7137], ["Zn", 0.8383, 0.0141, 0.6619], ["Sc", 0.1435, 0.4344, 0.8816], ["O", 0.215, 0.7085, 0.7352], ["O", 0.8451, 0.18, 0.6349], ["O", 0.829, 0.007, 0.8023], ["O", 0.5127, 0.4998, 0.9634], ["O", 0.4874, 0.9941, 0.9633], ["O", 0.3435, 0.6754, 0.6342], ["Zn", 0.5195, 0.0357, 0.8859], ["Zn", 0.8189, 0.8638, 0.8317], ["O", 0.8442, 0.6732, 0.6342], ["Zn", 0.9369, 0.6111, 0.8888], ["O", 0.6795, 0.6922, 0.7503], ["O", 0.541, 0.3328, 0.743], ["O", 0.1111, 0.5862, 0.9031], ["O", 0.1662, 0.8393, 0.6331], ["Sc", 0.6617, 0.7175, 0.8945], ["O", 0.6703, 0.3344, 0.965], ["O", 0.1724, 0.5188, 0.6856], ["O", 0.8664, 0.3751, 0.6877], ["O", 0.676, 0.3429, 0.6353], ["O", 0.0262, 0.6886, 0.6858], ["O", 0.8762, 0.7376, 0.81], ["O", 0.1855, 0.3475, 0.9624], ["O", 0.8054, 0.9911, 0.7333], ["Sc", 0.177, 0.6818, 0.6579], ["O", 0.0102, 0.5048, 0.634], ["O", 0.2745, 0.6051, 0.8542], ["O", 0.9782, 0.2513, 0.9108], ["O", 0.6721, 0.0296, 0.683], ["O", 0.9919, 0.0039, 0.9624], ["O", 0.6618, 0.8393, 0.9648], ["O", 0.3354, 0.6744, 0.9631], ["Sc", 0.4574, 0.7492, 0.8363], ["Zn", 0.7042, 0.5566, 0.8245], ["Zn", 0.5687, 0.2225, 0.772], ["Zn", 0.5223, 0.3595, 0.663], ["Sc", 0.3426, 0.8593, 0.7661], ["Zn", 0.9996, 0.8454, 0.6628], ["O", 0.6731, 0.2019, 0.8071], ["Sc", 0.3481, 0.04, 0.9365], ["Zn", 0.328, 0.6199, 0.7182], ["O", 0.3089, 0.0089, 0.7409], ["Zn", 0.208, 0.8698, 0.7098], ["Zn", 0.8181, 0.3154, 0.8365], ["O", 0.3272, 0.1672, 0.9645], ["O", 0.001, 0.9128, 0.7538], ["O", 0.9542, 0.0198, 0.8582], ["Sc", 0.0058, 0.3385, 0.664], ["Zn", 0.8232, 0.0088, 0.9447], ["O", 0.5606, 0.0342, 0.7572], ["Zn", 0.8326, 0.5171, 0.6631], ["Zn", 0.1601, 0.6545, 0.9428], ["O", 0.1677, 0.8358, 0.7892], ["O", 0.3365, 0.8489, 0.6803], ["Zn", 0.3552, 0.5074, 0.6654], ["O", 0.4534, 0.2585, 0.8529]]}, "structure_after_r2scan": {"lattice_angstrom": [[9.228, 5.328, 0.0], [-9.228, 5.328, 0.0], [0.0, 0.0, 45.809]], "sites_fractional": [["Si", 0.0006, 0.4991, 0.598], ["Si", 0.1669, 0.8351, 0.5976], ["Si", 0.0006, 1.0, 0.5982], ["Si", 0.1676, 0.3337, 0.5986], ["Si", 0.3361, 0.6673, 0.598], ["Si", 0.3341, 0.1671, 0.5976], ["Si", 0.5013, 0.5009, 0.599], ["Si", 0.667, 0.8334, 0.5983], ["Si", 0.5011, 0.0005, 0.5978], ["Si", 0.6681, 0.3335, 0.5992], ["Si", 0.8363, 0.6669, 0.5984], ["Si", 0.834, 0.1674, 0.5988], ["C", 0.168, 0.667, 0.5849], ["C", 0.3343, 0.0006, 0.5843], ["C", 0.1671, 0.1674, 0.5846], ["C", 0.3346, 0.5, 0.5851], ["C", 0.5011, 0.8335, 0.5844], ["C", 0.5019, 0.3347, 0.5852], ["C", 0.6683, 0.6668, 0.5852], ["C", 0.8337, 0.0005, 0.5851], ["C", 0.6681, 0.1677, 0.5849], ["C", 0.8343, 0.4997, 0.5849], ["C", 0.0003, 0.8338, 0.5843], ["C", 0.0011, 0.3332, 0.5848], ["Si", 0.1669, 0.6666, 0.5434], ["Si", 0.3334, 0.0, 0.5432], ["Si", 0.1665, 0.1668, 0.5434], ["Si", 0.3335, 0.4998, 0.5435], ["Si", 0.5001, 0.8333, 0.5432], ["Si", 0.5005, 0.3338, 0.5436], ["Si", 0.6669, 0.6666, 0.5436], ["Si", 0.8332, 0.0001, 0.5436], ["Si", 0.667, 0.167, 0.5435], ["Si", 0.8333, 0.4997, 0.5435], ["Si", 0.9998, 0.8334, 0.5432], ["Si", 0.0001, 0.3331, 0.5434], ["C", 0.1667, 0.5, 0.5296], ["C", 0.3333, 0.8333, 0.5296], ["C", 0.1667, 1.0, 0.5296], ["C", 0.3333, 0.3333, 0.5296], ["C", 0.5, 0.6667, 0.5296], ["C", 0.5, 0.1667, 0.5296], ["C", 0.6667, 0.5, 0.5296], ["C", 0.8333, 0.8333, 0.5296], ["C", 0.6667, 1.0, 0.5296], ["C", 0.8333, 0.3333, 0.5296], ["C", 0.0, 0.6667, 0.5296], ["C", 0.0, 0.1667, 0.5296], ["Si", 0.1667, 0.5, 0.4883], ["Si", 0.3333, 0.8333, 0.4883], ["Si", 0.1667, 1.0, 0.4883], ["Si", 0.3333, 0.3333, 0.4883], ["Si", 0.5, 0.6667, 0.4883], ["Si", 0.5, 0.1667, 0.4883], ["Si", 0.6667, 0.5, 0.4883], ["Si", 0.8333, 0.8333, 0.4883], ["Si", 0.6667, 1.0, 0.4883], ["Si", 0.8333, 0.3333, 0.4883], ["Si", 0.0, 0.6667, 0.4883], ["Si", 0.0, 0.1667, 0.4883], ["C", 0.1667, 0.6667, 0.4745], ["C", 0.3333, 0.0, 0.4745], ["C", 0.1667, 0.1667, 0.4745], ["C", 0.3333, 0.5, 0.4745], ["C", 0.5, 0.8333, 0.4745], ["C", 0.5, 0.3333, 0.4745], ["C", 0.6667, 0.6667, 0.4745], ["C", 0.8333, 0.0, 0.4745], ["C", 0.6667, 0.1667, 0.4745], ["C", 0.8333, 0.5, 0.4745], ["C", 0.0, 0.8333, 0.4745], ["C", 0.0, 0.3333, 0.4745], ["Si", 0.1667, 0.6667, 0.4333], ["Si", 0.3333, 0.0, 0.4333], ["Si", 0.1667, 0.1667, 0.4333], ["Si", 0.3333, 0.5, 0.4333], ["Si", 0.5, 0.8333, 0.4333], ["Si", 0.5, 0.3333, 0.4333], ["Si", 0.6667, 0.6667, 0.4333], ["Si", 0.8333, 0.0, 0.4333], ["Si", 0.6667, 0.1667, 0.4333], ["Si", 0.8333, 0.5, 0.4333], ["Si", 0.0, 0.8333, 0.4333], ["Si", 0.0, 0.3333, 0.4333], ["C", 1.0, 0.5, 0.4197], ["C", 0.1667, 0.8333, 0.4197], ["C", 0.0, 0.0, 0.4197], ["C", 0.1667, 0.3333, 0.4197], ["C", 0.3333, 0.6667, 0.4197], ["C", 0.3333, 0.1667, 0.4197], ["C", 0.5, 0.5, 0.4197], ["C", 0.6667, 0.8333, 0.4197], ["C", 0.5, 1.0, 0.4197], ["C", 0.6667, 0.3333, 0.4197], ["C", 0.8333, 0.6667, 0.4197], ["C", 0.8333, 0.1667, 0.4197], ["Si", 1.0, 0.5, 0.3784], ["Si", 0.1667, 0.8333, 0.3784], ["Si", 0.0, 0.0, 0.3784], ["Si", 0.1667, 0.3333, 0.3784], ["Si", 0.3333, 0.6667, 0.3784], ["Si", 0.3333, 0.1667, 0.3784], ["Si", 0.5, 0.5, 0.3784], ["Si", 0.6667, 0.8333, 0.3784], ["Si", 0.5, 1.0, 0.3784], ["Si", 0.6667, 0.3333, 0.3784], ["Si", 0.8333, 0.6667, 0.3784], ["Si", 0.8333, 0.1667, 0.3784], ["C", 0.1667, 0.6667, 0.3646], ["C", 0.3333, 0.0, 0.3646], ["C", 0.1667, 0.1667, 0.3646], ["C", 0.3333, 0.5, 0.3646], ["C", 0.5, 0.8333, 0.3646], ["C", 0.5, 0.3333, 0.3646], ["C", 0.6667, 0.6667, 0.3646], ["C", 0.8333, 0.0, 0.3646], ["C", 0.6667, 0.1667, 0.3646], ["C", 0.8333, 0.5, 0.3646], ["C", 0.0, 0.8333, 0.3646], ["C", 0.0, 0.3333, 0.3646], ["H", 0.1667, 0.6667, 0.3412], ["H", 0.3333, 0.0, 0.3412], ["H", 0.1667, 0.1667, 0.3412], ["H", 0.3333, 0.5, 0.3412], ["H", 0.5, 0.8333, 0.3412], ["H", 0.5, 0.3333, 0.3412], ["H", 0.6667, 0.6667, 0.3412], ["H", 0.8333, 0.0, 0.3412], ["H", 0.6667, 0.1667, 0.3412], ["H", 0.8333, 0.5, 0.3412], ["H", 0.0, 0.8333, 0.3412], ["H", 0.0, 0.3333, 0.3412], ["Si", 0.9968, 0.4971, 0.0001], ["Si", 0.165, 0.8323, 0.999], ["Si", 0.9975, 0.0006, 1.0], ["Si", 0.1681, 0.3347, 0.9987], ["Si", 0.3329, 0.6661, 0.0], ["Si", 0.3303, 0.1661, 0.9996], ["Si", 0.5006, 0.4976, 0.9994], ["Si", 0.6642, 0.8313, 0.0008], ["Si", 0.4981, 0.9984, 0.9995], ["Si", 0.6644, 0.3299, 0.0004], ["Si", 0.8309, 0.6634, 0.0008], ["Si", 0.8315, 0.1672, 0.0001], ["C", 0.1652, 0.6662, 0.0129], ["C", 0.3311, 0.9987, 0.013], ["C", 0.1641, 0.1664, 0.0132], ["C", 0.3342, 0.5001, 0.013], ["C", 0.4981, 0.8324, 0.0138], ["C", 0.4976, 0.331, 0.0137], ["C", 0.6653, 0.6651, 0.0138], ["C", 0.8318, 0.9996, 0.0136], ["C", 0.6643, 0.164, 0.0137], ["C", 0.8317, 0.498, 0.0142], ["C", 0.9992, 0.8334, 0.0128], ["C", 0.0003, 0.3326, 0.0133], ["Si", 0.1665, 0.6668, 0.0546], ["Si", 0.3329, 0.9996, 0.0546], ["Si", 0.166, 0.1668, 0.0546], ["Si", 0.3336, 0.4999, 0.0545], ["Si", 0.4995, 0.8332, 0.0549], ["Si", 0.4994, 0.3328, 0.0547], ["Si", 0.666, 0.6659, 0.0549], ["Si", 0.8332, 0.0001, 0.0549], ["Si", 0.666, 0.166, 0.0548], ["Si", 0.8329, 0.4994, 0.055], ["Si", 0.0002, 0.8335, 0.0547], ["Si", 0.0002, 0.3331, 0.0546], ["C", 0.1667, 0.5, 0.0686], ["C", 0.3333, 0.8333, 0.0686], ["C", 0.1667, 1.0, 0.0686], ["C", 0.3333, 0.3333, 0.0686], ["C", 0.5, 0.6667, 0.0686], ["C", 0.5, 0.1667, 0.0686], ["C", 0.6667, 0.5, 0.0686], ["C", 0.8333, 0.8333, 0.0686], ["C", 0.6667, 1.0, 0.0686], ["C", 0.8333, 0.3333, 0.0686], ["C", 0.0, 0.6667, 0.0686], ["C", 0.0, 0.1667, 0.0686], ["Si", 0.1667, 0.5, 0.1099], ["Si", 0.3333, 0.8333, 0.1099], ["Si", 0.1667, 1.0, 0.1099], ["Si", 0.3333, 0.3333, 0.1099], ["Si", 0.5, 0.6667, 0.1099], ["Si", 0.5, 0.1667, 0.1099], ["Si", 0.6667, 0.5, 0.1099], ["Si", 0.8333, 0.8333, 0.1099], ["Si", 0.6667, 1.0, 0.1099], ["Si", 0.8333, 0.3333, 0.1099], ["Si", 0.0, 0.6667, 0.1099], ["Si", 0.0, 0.1667, 0.1099], ["C", 0.1667, 0.6667, 0.1237], ["C", 0.3333, 0.0, 0.1237], ["C", 0.1667, 0.1667, 0.1237], ["C", 0.3333, 0.5, 0.1237], ["C", 0.5, 0.8333, 0.1237], ["C", 0.5, 0.3333, 0.1237], ["C", 0.6667, 0.6667, 0.1237], ["C", 0.8333, 0.0, 0.1237], ["C", 0.6667, 0.1667, 0.1237], ["C", 0.8333, 0.5, 0.1237], ["C", 0.0, 0.8333, 0.1237], ["C", 0.0, 0.3333, 0.1237], ["Si", 0.1667, 0.6667, 0.1649], ["Si", 0.3333, 0.0, 0.1649], ["Si", 0.1667, 0.1667, 0.1649], ["Si", 0.3333, 0.5, 0.1649], ["Si", 0.5, 0.8333, 0.1649], ["Si", 0.5, 0.3333, 0.1649], ["Si", 0.6667, 0.6667, 0.1649], ["Si", 0.8333, 0.0, 0.1649], ["Si", 0.6667, 0.1667, 0.1649], ["Si", 0.8333, 0.5, 0.1649], ["Si", 0.0, 0.8333, 0.1649], ["Si", 0.0, 0.3333, 0.1649], ["C", 1.0, 0.5, 0.1785], ["C", 0.1667, 0.8333, 0.1785], ["C", 0.0, 0.0, 0.1785], ["C", 0.1667, 0.3333, 0.1785], ["C", 0.3333, 0.6667, 0.1785], ["C", 0.3333, 0.1667, 0.1785], ["C", 0.5, 0.5, 0.1785], ["C", 0.6667, 0.8333, 0.1785], ["C", 0.5, 1.0, 0.1785], ["C", 0.6667, 0.3333, 0.1785], ["C", 0.8333, 0.6667, 0.1785], ["C", 0.8333, 0.1667, 0.1785], ["Si", 1.0, 0.5, 0.2199], ["Si", 0.1667, 0.8333, 0.2199], ["Si", 0.0, 0.0, 0.2199], ["Si", 0.1667, 0.3333, 0.2199], ["Si", 0.3333, 0.6667, 0.2199], ["Si", 0.3333, 0.1667, 0.2199], ["Si", 0.5, 0.5, 0.2199], ["Si", 0.6667, 0.8333, 0.2199], ["Si", 0.5, 1.0, 0.2199], ["Si", 0.6667, 0.3333, 0.2199], ["Si", 0.8333, 0.6667, 0.2199], ["Si", 0.8333, 0.1667, 0.2199], ["C", 0.1667, 0.6667, 0.2336], ["C", 0.3333, 0.0, 0.2336], ["C", 0.1667, 0.1667, 0.2336], ["C", 0.3333, 0.5, 0.2336], ["C", 0.5, 0.8333, 0.2336], ["C", 0.5, 0.3333, 0.2336], ["C", 0.6667, 0.6667, 0.2336], ["C", 0.8333, 0.0, 0.2336], ["C", 0.6667, 0.1667, 0.2336], ["C", 0.8333, 0.5, 0.2336], ["C", 0.0, 0.8333, 0.2336], ["C", 0.0, 0.3333, 0.2336], ["H", 0.1667, 0.6667, 0.257], ["H", 0.3333, 0.0, 0.257], ["H", 0.1667, 0.1667, 0.257], ["H", 0.3333, 0.5, 0.257], ["H", 0.5, 0.8333, 0.257], ["H", 0.5, 0.3333, 0.257], ["H", 0.6667, 0.6667, 0.257], ["H", 0.8333, 0.0, 0.257], ["H", 0.6667, 0.1667, 0.257], ["H", 0.8333, 0.5, 0.257], ["H", 0.0, 0.8333, 0.257], ["H", 0.0, 0.3333, 0.257], ["O", 0.8007, 0.4263, 0.9123], ["Zn", 0.1568, 0.1793, 0.9385], ["Zn", 0.498, 0.6044, 0.7758], ["Zn", 0.2227, 0.3221, 0.765], ["Zn", 0.003, 0.1443, 0.8235], ["Sc", 0.6374, 0.3382, 0.8815], ["Sc", 0.0, 0.5325, 0.7159], ["O", 0.4638, 0.7753, 0.7929], ["O", 0.5033, 0.5055, 0.6354], ["Zn", 0.9948, 0.0398, 0.7194], ["Zn", 0.9457, 0.703, 0.7691], ["O", 0.1707, 0.1988, 0.7996], ["O", 0.1734, 0.0355, 0.9119], ["O", 0.2545, 0.3371, 0.9034], ["O", 0.1856, 0.1665, 0.7394], ["Sc", 0.1727, 0.164, 0.6615], ["Sc", 0.3687, 0.1887, 0.7163], ["Zn", 0.6441, 0.9901, 0.7921], ["O", 0.4251, 0.9001, 0.8492], ["O", 0.6006, 0.4926, 0.8997], ["Zn", 0.6788, 0.4985, 0.7298], ["O", 0.4789, 0.1726, 0.9076], ["O", 0.0805, 0.7669, 0.8655], ["Zn", 0.2486, 0.7392, 0.8781], ["O", 0.0054, 0.1628, 0.684], ["O", 0.8707, 0.5368, 0.7453], ["Zn", 0.8806, 0.3317, 0.9375], ["O", 0.1706, 0.0015, 0.6857], ["O", 0.8751, 0.7506, 0.9062], ["O", 0.4894, 0.6808, 0.6908], ["Zn", 0.3322, 0.2189, 0.889], ["O", 0.0031, 0.0013, 0.6341], ["O", 0.5088, 0.4867, 0.8075], ["Sc", 0.5046, 0.8256, 0.9371], ["Sc", 0.1828, 0.0268, 0.7723], ["O", 0.8309, 0.1675, 0.9644], ["O", 0.5008, 0.9978, 0.6334], ["O", 0.9749, 0.2769, 0.8487], ["O", 0.828, 0.8366, 0.6822], ["O", 0.7088, 0.9308, 0.9086], ["Zn", 0.0557, 0.7576, 0.8256], ["Zn", 0.9819, 0.8251, 0.9432], ["Zn", 0.3473, 0.0137, 0.6578], ["O", 0.3678, 0.8681, 0.9112], ["Sc", 0.6821, 0.4872, 0.9406], ["O", 0.6918, 0.1659, 0.8712], ["O", 0.3311, 0.1661, 0.6333], ["O", 0.8291, 0.6596, 0.9648], ["Zn", 0.6692, 0.1896, 0.6658], ["Zn", 0.0324, 0.914, 0.8827], ["Sc", 0.8395, 0.1037, 0.8807], ["O", 0.4923, 0.1707, 0.6839], ["O", 0.1673, 0.3334, 0.635], ["O", 0.1603, 0.8299, 0.9616], ["O", 0.3195, 0.5107, 0.7538], ["Zn", 0.376, 0.2849, 0.8162], ["O", 0.779, 0.4555, 0.8476], ["O", 0.6271, 0.739, 0.8525], ["Zn", 0.6788, 0.6666, 0.6585], ["Zn", 0.3597, 0.4806, 0.9367], ["Zn", 0.6554, 0.0252, 0.7233], ["O", 0.337, 0.3239, 0.6847], ["O", 0.9973, 0.496, 0.9644], ["Zn", 0.4651, 0.0818, 0.8305], ["O", 0.3738, 0.1106, 0.7962], ["O", 0.6615, 0.8312, 0.6345], ["O", 0.6742, 0.5153, 0.6862], ["Zn", 0.8095, 0.8687, 0.7679], ["O", 0.4701, 0.6563, 0.9136], ["Sc", 0.5062, 0.8432, 0.6624], ["Zn", 0.6864, 0.7684, 0.7135], ["Zn", 0.8321, 0.0026, 0.6611], ["Sc", 0.1298, 0.4107, 0.883], ["O", 0.2053, 0.6892, 0.7349], ["O", 0.8389, 0.1725, 0.6349], ["O", 0.8165, 0.9826, 0.8021], ["O", 0.5113, 0.4941, 0.9635], ["O", 0.4855, 0.9872, 0.9636], ["O", 0.3397, 0.6691, 0.6344], ["Zn", 0.5078, 0.0194, 0.8856], ["Zn", 0.8073, 0.8425, 0.8316], ["O", 0.8421, 0.6669, 0.6345], ["Zn", 0.9354, 0.5996, 0.8906], ["O", 0.6671, 0.6695, 0.7502], ["O", 0.5291, 0.3104, 0.7435], ["O", 0.1072, 0.572, 0.9041], ["O", 0.1647, 0.8351, 0.6335], ["Sc", 0.6547, 0.7045, 0.8945], ["O", 0.667, 0.3302, 0.9651], ["O", 0.1648, 0.5074, 0.6854], ["O", 0.8596, 0.3633, 0.6875], ["O", 0.6716, 0.3365, 0.6354], ["O", 0.0213, 0.6795, 0.6861], ["O", 0.8637, 0.7154, 0.8099], ["O", 0.1838, 0.3411, 0.9629], ["O", 0.7953, 0.971, 0.7335], ["Sc", 0.1714, 0.6726, 0.6577], ["O", 0.0046, 0.498, 0.6343], ["O", 0.2643, 0.5829, 0.8554], ["O", 0.9611, 0.246, 0.909], ["O", 0.6673, 0.0182, 0.6826], ["O", 0.9912, 0.999, 0.9628], ["O", 0.6617, 0.836, 0.9651], ["O", 0.334, 0.6694, 0.9636], ["Sc", 0.4431, 0.7256, 0.8364], ["Zn", 0.6906, 0.5315, 0.8225], ["Zn", 0.5536, 0.1926, 0.7714], ["Zn", 0.5157, 0.3489, 0.663], ["Sc", 0.329, 0.8358, 0.7659], ["Zn", 0.995, 0.8359, 0.6625], ["O", 0.657, 0.172, 0.8068], ["Sc", 0.3459, 0.0245, 0.937], ["Zn", 0.3192, 0.6, 0.7179], ["O", 0.2989, 0.9895, 0.7412], ["Zn", 0.1998, 0.8539, 0.7096], ["Zn", 0.8043, 0.2911, 0.8355], ["O", 0.3176, 0.1583, 0.964], ["O", 0.9896, 0.8892, 0.7533], ["O", 0.9449, 0.9996, 0.858], ["Sc", 0.9981, 0.3269, 0.6637], ["Zn", 0.8218, 0.0052, 0.9446], ["O", 0.548, 0.0075, 0.7564], ["Zn", 0.8262, 0.5047, 0.6624], ["Zn", 0.1594, 0.6464, 0.9435], ["O", 0.1531, 0.8107, 0.7894], ["O", 0.3315, 0.8383, 0.6804], ["Zn", 0.3483, 0.4959, 0.6643], ["O", 0.4378, 0.2341, 0.8527]]}, "definitions": "The barrier for holes is the channel's valence edge less the insulator's, and that for electrons is the insulator's conduction edge less the channel's. By our own rule, the glass's valence edge passes over one filled level for every 20 anions, which in oxides usually puts it 0.2 to 0.7 eV under the highest, and with nitrogen can put it further. Its conduction edge passes over up to as many empty levels that are spread over fewer than ten atoms.", "run_times": ["r²SCAN and HSE06 on the channel's crystal (8 atoms): 8 s on 16 vCPUs (Intel Xeon).", "melt, quench and vibrations of the glass with PET-MAD, 6 runs (129 atoms): 2,349 to 2,525 s each on 4 vCPUs (AMD EPYC).", "r²SCAN relaxation of the glass in the DFT code, 6 runs (129 atoms): 140 to 908 s each on 16 vCPUs (AMD EPYC, Intel Xeon).", "levels of the glass in the DFT code, once with HSE06 and twice with dielectric-dependent PBE0, 6 runs (129 atoms): 448 to 1,075 s each on 16 vCPUs (AMD EPYC, Intel Xeon).", "melt and quench of the insulator on the channel with PET-MAD, 10 runs (296 atoms): 788 to 2,627 s each on 16 vCPUs (AMD EPYC, Intel Xeon).", "r²SCAN relaxation of the stack in the DFT code, 10 runs (392 atoms): 225 to 623 s each on 16 vCPUs (AMD EPYC, Intel Xeon)."]}